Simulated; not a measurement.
{"material": "amorphous SiO₂/largely crystalline HfO₂ with an oxide layer of 75% Nb and 25% Mo", "family": "dipole layers between amorphous silica and largely crystalline hafnia", "design": {"dopant": "Mo", "codopant": "Nb", "share": 75}, "added_cations_1e14_per_cm2": {"Mo": 1.81, "Nb": 5.44}, "method": "Learned potentials made this structure. NEP89 quenched the two films, and PET-MAD relaxed them, and then, with every mass set to 25 u, melted the middle of the stack at 5000 K, held it at 3200 K for 4.5 ps, cooled it to 1400 K in 9 ps and then to 100 K, and relaxed it. r²SCAN at 500 eV (PAW, Γ point, dipole correction) then relaxed it for up to 12 steps, towards 0.12 eV/Å. Atoms tagged 0 stayed where the potentials put them, and those tagged 2 moved as one body. The undoped stacks' and crystalline oxides' values were calculated beforehand in the DFT code, with the same PAW files. A threshold shift is the vacuum step of a blank, which is the same stack with a layer of HfO₂, less this stack's.", "check_against_measurements": "This method missed its check: for six elements, differences between mean shifts were 0.32 V off, where 0.25 was allowed and predicting no change gives 0.44. That supports a large change's direction, and not its size. The other quantities are unchecked. No measured shift was compared for Mo. No measured shift was compared for Nb.", "limits": "There is no silicon channel, gate metal or fixed charge, and the layer was put at the interface by hand. The potentials have no explicit long-range electrostatics. PET-MAD's energies favour large dipoles more than r²SCAN's do, so it probably exaggerates differences between layers. The slab's free faces can set its gap. The melt's height is fixed by an assumed volume for each oxide, which the added thickness mostly repeats.", "note": "This is one small glass. Its step scatters from glass to glass by 0.6 to 1.2 V, depending on the layer, so only the mean of many is a prediction. A state's shares are as the DFT code divides it among the atoms, and another division would give other shares.", "zero_of_the_shifts": "The blank only adds HfO₂ to HfO₂, which should shift nothing, yet its vacuum step lies 0.26 ± 0.05 V from that of the stack with no layer, for an unknown cause. So the zero of these shifts is unsure by about that much, and those from the blank were mostly more negative than the measured ones. This layer's mean shift is negative from the blank and positive from the stack with no layer, so the calculation doesn't show which way it moves a threshold.", "threshold_shift_of_all_cells_V": {"mean": -0.178, "standard_error": 0.065, "cells": 124, "mean_from_the_stack_with_no_layer": 0.084}, "r2SCAN": {"vacuum_step_hafnia_less_silica_eV": -1.702, "slab_gap_eV": 2.79, "highest_filled_state_shares": {"O": 0.96, "Si": 0.0, "Hf": 0.03, "Nb": 0.01, "Mo": 0.0}, "lowest_empty_state_shares": {"O": 0.35, "Si": 0.0, "Hf": 0.05, "Nb": 0.17, "Mo": 0.44}, "threshold_shift_V": 0.818, "largest_force_left_eV_per_angstrom": 0.108, "dopants": {"Mo": {"effective_coordination_number": 3.94, "oxygen_bond_angstrom": 1.782, "share_of_its_oxygens_on_Si": 0.0, "share_of_its_oxygens_on_Hf": 0.62}, "Nb": {"effective_coordination_number": 4.58, "oxygen_bond_angstrom": 1.916, "share_of_its_oxygens_on_Si": 0.27, "share_of_its_oxygens_on_Hf": 0.46}}, "Si_O_Si_bridges": 44, "oxygens_on_one_Si": 8, "O_O_bonds": 0}, "structure_from_the_learned_potentials": {"cell_angstrom": [10.5, 10.5, 30.0], "elements": "O Si O O O O Si O O O Si O O Si O O Si Si Si O O Si O O O Si Si O Si O O O Si O O Si Si O O Si O Si O Si O O O O Si Si O O Si O O Si O O Si O O O O O O O Si O O O Si O O O Hf O O O O O Hf O O Hf O O Hf O O O Hf O O O Hf O O O Hf O Hf O O O O O O O O O O O Hf O O Hf Hf Hf O O Hf O O Hf Hf Hf Hf Hf Hf Hf O O O Hf Hf Hf O O O O O O Hf O O O O Nb O Nb Nb O O O Mo O O O O O O O O O O O O Nb O Nb Mo Nb O", "tags": "01001000101100110111010010110011010010011000100000010010000101110110111111221222111211221221211221211122211212222211212222212122211111112111121211111111111111111111111111111", "positions_angstrom": [[7.891, 5.193, 6.354], [9.286, 1.795, 10.385], [6.822, 0.282, 8.084], [1.609, 0.13, 8.035], [1.839, 1.492, 10.328], [0.536, 1.276, 5.913], [8.693, 3.921, 7.019], [8.406, 7.182, 8.056], [3.09, 8.015, 13.976], [0.491, 7.145, 7.948], [8.968, 4.621, 10.142], [7.775, 1.907, 9.872], [2.058, 3.404, 5.405], [9.74, 7.282, 8.994], [9.758, 6.058, 10.11], [7.22, 9.238, 9.969], [4.563, 2.6, 8.293], [2.155, 7.804, 12.693], [3.304, 4.976, 11.444], [7.507, 4.77, 10.804], [5.439, 8.671, 7.788], [10.139, 8.43, 14.145], [3.94, 5.146, 5.266], [1.858, 6.798, 5.675], [4.913, 4.983, 11.732], [4.308, 0.776, 5.964], [6.179, 5.665, 10.913], [0.554, 7.864, 12.887], [6.03, 9.64, 8.938], [7.02, 7.79, 5.882], [2.559, 8.827, 11.491], [0.728, 0.384, 16.067], [7.302, 1.797, 8.35], [9.769, 8.7, 9.761], [4.41, 7.724, 5.52], [0.564, 7.515, 6.352], [8.668, 9.422, 10.724], [9.622, 7.086, 5.724], [4.414, 2.258, 5.216], [3.139, 2.108, 11.088], [9.242, 0.393, 11.201], [1.221, 1.483, 8.837], [6.127, 2.892, 8.391], [3.434, 6.524, 6.002], [4.941, 4.382, 14.442], [3.928, 3.719, 7.339], [5.436, 10.142, 5.607], [4.317, 1.161, 7.556], [8.194, 6.815, 6.475], [3.628, 3.622, 5.75], [8.135, 2.38, 7.066], [2.72, 6.144, 12.494], [0.884, 2.815, 6.334], [3.536, 6.479, 7.612], [10.128, 1.474, 9.047], [1.424, 10.497, 6.413], [8.848, 4.271, 8.579], [2.868, 0.084, 5.676], [5.616, 8.594, 6.171], [9.672, 3.316, 10.898], [0.703, 9.109, 6.094], [5.6, 5.796, 9.369], [9.961, 2.545, 16.377], [4.741, 10.098, 9.865], [10.112, 3.799, 6.245], [4.068, 2.561, 9.83], [4.084, 6.366, 9.12], [1.507, 2.741, 7.85], [3.016, 5.408, 9.919], [8.475, 8.635, 12.086], [4.106, 9.024, 10.939], [4.182, 7.696, 10.021], [9.809, 10.03, 14.065], [6.182, 9.142, 17.355], [10.045, 0.681, 23.255], [8.297, 10.064, 22.968], [10.253, 0.761, 21.156], [6.545, 9.742, 24.78], [8.296, 7.341, 22.776], [8.292, 2.091, 22.768], [6.844, 3.176, 18.12], [6.716, 9.852, 13.878], [8.716, 4.537, 18.328], [4.794, 8.595, 24.357], [9.83, 6.188, 21.15], [1.202, 4.986, 19.783], [1.294, 8.597, 24.36], [1.293, 4.818, 22.97], [4.603, 0.445, 15.265], [4.794, 10.066, 22.965], [8.294, 3.342, 24.354], [3.652, 3.352, 20.508], [8.295, 4.816, 22.968], [6.807, 3.328, 16.127], [8.346, 4.984, 20.271], [3.045, 2.05, 24.724], [3.049, 7.301, 24.733], [3.444, 4.848, 18.408], [6.544, 5.93, 23.259], [5.345, 1.78, 18.385], [8.421, 8.311, 20.89], [6.554, 8.735, 21.285], [4.792, 4.817, 22.969], [6.541, 7.302, 24.728], [6.543, 2.05, 24.722], [3.047, 6.003, 21.215], [1.325, 10.25, 18.778], [4.79, 7.342, 22.773], [4.548, 10.174, 19.518], [4.792, 2.091, 22.768], [10.041, 2.049, 24.727], [1.294, 10.066, 22.968], [3.044, 0.681, 23.253], [1.291, 7.344, 22.778], [4.742, 7.11, 19.526], [8.399, 1.596, 20.547], [8.296, 8.594, 24.359], [4.727, 10.342, 17.406], [3.043, 9.743, 24.78], [1.291, 2.094, 22.77], [4.793, 3.342, 24.354], [10.046, 9.741, 24.784], [10.042, 7.299, 24.736], [1.298, 6.902, 20.591], [10.044, 5.932, 23.262], [1.504, 3.277, 20.681], [1.292, 3.344, 24.356], [6.546, 0.679, 23.252], [3.043, 5.932, 23.261], [4.809, 5.242, 20.157], [8.125, 7.359, 19.23], [2.835, 0.872, 21.117], [6.5, 0.965, 21.17], [4.102, 6.317, 14.381], [4.696, 8.534, 20.766], [4.727, 1.561, 20.408], [6.543, 4.49, 24.782], [5.963, 4.798, 18.605], [5.013, 9.198, 12.282], [9.732, 3.386, 20.606], [3.04, 6.164, 16.073], [10.043, 4.489, 24.784], [8.102, 9.083, 17.991], [3.042, 4.49, 24.784], [1.67, 7.203, 18.485], [0.856, 4.654, 17.144], [8.68, 7.673, 14.369], [1.297, 10.116, 20.529], [7.147, 3.234, 20.238], [7.097, 8.081, 13.315], [9.295, 0.938, 15.282], [6.596, 5.7, 21.152], [2.568, 8.658, 20.834], [6.521, 6.958, 11.811], [2.195, 5.709, 17.613], [0.029, 8.641, 20.718], [0.671, 8.189, 15.387], [5.807, 7.18, 14.469], [2.718, 3.525, 11.814], [3.08, 9.35, 17.04], [7.519, 4.612, 13.639], [9.996, 8.783, 17.615], [8.256, 0.128, 16.509], [3.71, 1.077, 12.197], [5.925, 2.038, 13.25], [1.128, 2.422, 18.958], [8.233, 2.068, 14.343], [5.089, 0.366, 13.509], [8.636, 1.976, 18.543], [1.15, 9.34, 16.863], [6.535, 3.458, 14.347], [10.133, 3.195, 18.05], [8.304, 10.058, 19.699]]}, "structure_after_r2SCAN": {"cell_angstrom": [10.5, 10.5, 30.0], "elements": "O Si O O O O Si O O O Si O O Si O O Si Si Si O O Si O O O Si Si O Si O O O Si O O Si Si O O Si O Si O Si O O O O Si Si O O Si O O Si O O Si O O O O O O O Si O O O Si O O O Hf O O O O O Hf O O Hf O O Hf O O O Hf O O O Hf O O O Hf O Hf O O O O O O O O O O O Hf O O Hf Hf Hf O O Hf O O Hf Hf Hf Hf Hf Hf Hf O O O Hf Hf Hf O O O O O O Hf O O O O Nb O Nb Nb O O O Mo O O O O O O O O O O O O Nb O Nb Mo Nb O", "tags": "01001000101100110111010010110011010010011000100000010010000101110110111111221222111211221221211221211122211212222211212222212122211111112111121211111111111111111111111111111", "positions_angstrom": [[7.891, 5.193, 6.354], [9.287, 1.786, 10.378], [6.822, 0.282, 8.084], [1.609, 0.13, 8.035], [1.822, 1.488, 10.33], [0.536, 1.276, 5.913], [8.693, 3.921, 7.019], [8.406, 7.182, 8.056], [3.062, 7.966, 13.995], [0.491, 7.145, 7.948], [9.0, 4.613, 10.136], [7.776, 1.912, 9.871], [2.058, 3.404, 5.405], [9.74, 7.282, 8.994], [9.774, 6.058, 10.105], [7.215, 9.234, 9.967], [4.563, 2.6, 8.293], [2.164, 7.73, 12.689], [3.352, 4.909, 11.436], [7.539, 4.754, 10.79], [5.439, 8.671, 7.788], [10.091, 8.3, 14.093], [3.94, 5.146, 5.266], [1.858, 6.798, 5.675], [4.962, 4.852, 11.658], [4.308, 0.776, 5.964], [6.19, 5.61, 10.869], [0.56, 7.735, 12.872], [6.03, 9.64, 8.938], [7.02, 7.79, 5.882], [2.56, 8.764, 11.497], [0.589, 0.28, 16.01], [7.302, 1.797, 8.35], [9.769, 8.703, 9.754], [4.41, 7.724, 5.52], [0.564, 7.515, 6.352], [8.664, 9.411, 10.72], [9.622, 7.086, 5.724], [4.414, 2.258, 5.216], [3.141, 2.064, 11.08], [9.229, 0.384, 11.199], [1.221, 1.483, 8.837], [6.127, 2.892, 8.391], [3.434, 6.524, 6.002], [4.944, 4.374, 14.366], [3.928, 3.719, 7.339], [5.436, 10.142, 5.607], [4.317, 1.161, 7.556], [8.194, 6.815, 6.475], [3.628, 3.622, 5.75], [8.135, 2.38, 7.066], [2.803, 6.09, 12.495], [0.884, 2.815, 6.334], [3.536, 6.479, 7.612], [10.124, 1.463, 9.038], [1.424, 10.497, 6.413], [8.848, 4.271, 8.579], [2.868, 0.084, 5.676], [5.616, 8.594, 6.171], [9.696, 3.302, 10.887], [0.703, 9.109, 6.094], [5.612, 5.772, 9.332], [9.8, 2.45, 16.307], [4.734, 10.065, 9.869], [10.112, 3.799, 6.245], [4.067, 2.53, 9.826], [4.086, 6.331, 9.112], [1.507, 2.741, 7.85], [3.034, 5.362, 9.92], [8.454, 8.589, 12.058], [4.1, 8.978, 10.932], [4.183, 7.655, 10.017], [9.761, 9.897, 14.001], [5.995, 9.153, 17.302], [9.749, 0.676, 23.167], [8.001, 10.059, 22.88], [9.963, 0.762, 21.069], [6.249, 9.737, 24.692], [8.0, 7.336, 22.688], [7.996, 2.086, 22.681], [6.584, 3.178, 18.034], [6.716, 9.834, 13.843], [8.456, 4.51, 18.228], [4.498, 8.59, 24.269], [9.552, 6.18, 21.066], [0.906, 5.003, 19.654], [0.997, 8.592, 24.273], [0.997, 4.813, 22.883], [4.545, 0.413, 15.215], [4.498, 10.06, 22.878], [7.998, 3.337, 24.267], [3.36, 3.335, 20.436], [7.999, 4.811, 22.881], [6.751, 3.251, 16.048], [8.076, 4.994, 20.16], [2.749, 2.045, 24.636], [2.753, 7.296, 24.645], [3.16, 4.783, 18.354], [6.248, 5.925, 23.172], [5.096, 1.778, 18.308], [8.126, 8.305, 20.81], [6.263, 8.738, 21.217], [4.496, 4.812, 22.881], [6.245, 7.297, 24.64], [6.247, 2.045, 24.634], [2.743, 5.985, 21.127], [1.096, 10.234, 18.712], [4.494, 7.337, 22.685], [4.288, 10.167, 19.46], [4.496, 2.086, 22.681], [9.744, 2.043, 24.64], [0.998, 10.061, 22.88], [2.748, 0.676, 23.166], [0.995, 7.339, 22.69], [4.45, 7.094, 19.449], [8.119, 1.584, 20.447], [8.0, 8.589, 24.271], [4.537, 10.334, 17.349], [2.747, 9.738, 24.693], [0.994, 2.088, 22.683], [4.497, 3.337, 24.266], [9.75, 9.736, 24.696], [9.745, 7.294, 24.649], [1.012, 6.909, 20.486], [9.748, 5.927, 23.174], [1.199, 3.314, 20.604], [0.996, 3.339, 24.269], [6.25, 0.674, 23.165], [2.747, 5.927, 23.173], [4.524, 5.231, 20.061], [7.866, 7.326, 19.161], [2.556, 0.852, 21.042], [6.22, 0.974, 21.078], [4.075, 6.29, 14.434], [4.407, 8.52, 20.688], [4.444, 1.555, 20.32], [6.247, 4.485, 24.694], [5.681, 4.79, 18.504], [5.015, 9.126, 12.273], [9.462, 3.393, 20.53], [2.893, 6.079, 16.041], [9.747, 4.484, 24.697], [7.923, 9.03, 17.891], [2.746, 4.485, 24.696], [1.468, 7.202, 18.391], [0.602, 4.635, 17.038], [8.626, 7.549, 14.292], [1.016, 10.116, 20.46], [6.901, 3.24, 20.135], [7.049, 8.032, 13.271], [9.198, 0.825, 15.182], [6.309, 5.685, 21.06], [2.282, 8.65, 20.765], [6.47, 6.906, 11.784], [1.944, 5.669, 17.537], [-0.254, 8.637, 20.636], [0.558, 8.046, 15.385], [5.791, 7.155, 14.472], [2.739, 3.474, 11.829], [2.913, 9.32, 17.002], [7.544, 4.556, 13.596], [9.822, 8.707, 17.584], [8.132, 0.046, 16.401], [3.704, 0.99, 12.145], [5.882, 2.002, 13.179], [0.859, 2.416, 18.9], [8.17, 1.985, 14.238], [5.083, 0.317, 13.478], [8.372, 1.95, 18.451], [0.992, 9.245, 16.834], [6.522, 3.413, 14.268], [9.876, 3.16, 17.95], [8.041, 10.026, 19.599]]}, "run_times": ["melt and quench of 2 cells with the learned potential PET-MAD, 64 runs (173 atoms): 2,499 to 8,274 s each on 4 vCPUs (AMD EPYC, Intel Xeon).", "r²SCAN relaxation, 127 runs (173 atoms): 129 to 1,338 s each on 16 vCPUs (AMD EPYC, Intel Xeon).", "HSE06 single point, 4 runs (173 atoms): 445 to 1,099 s each on 16 vCPUs (AMD EPYC, Intel Xeon)."]}